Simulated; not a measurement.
{"formula": "Rb3Ag2FeCl9", "space_group": "P-3m1", "property": "magnetocrystalline anisotropy and orbital moments", "method": {"name": "r²SCAN with spin–orbit coupling, by second variation with a local stand-in for r²SCAN's exchange–correlation kernel in the spins' response", "program": "dft", "known_error": "On 20 ferromagnetic metals in our tests, given their measured structures and orders, it had the measured easy direction for 15 and the anisotropy constant within a factor of two for 10, but another order can reverse its sign."}, "notes": ["The finest k-mesh has 1,080 points, with 208 empty bands and a smearing of 0.1 eV.", "An element's sites are numbered as they come in the structure.", "The remaining notes are on the crystal's structure and ground state.", "r²SCAN+U+rVV10 can choose the wrong magnetic order, or give one to a crystal that really has none."], "caution": "The crystal's structure or ground state is in some doubt; see the notes after the results.", "structure": {"cell": {"a": 7.122, "c": 8.756}, "sites": [["Rb", "1a", 0, 0, 0], ["Rb", "2d", "1/3", "2/3", 0.322], ["Ag", "2d", "1/3", "2/3", 0.8308], ["Fe", "1b", 0, 0, 0.5], ["Cl", "3e", 0.5, 0, 0], ["Cl", "6i", 0.1589, 0.8411, 0.6566]], "relaxed_in": "r²SCAN+U+rVV10 (U = 2.5 eV on Fe)", "starting_structure": "a calculated one from the Alexandria database"}, "values": {"anisotropy_constant_MJ_per_m3": null}, "ground_state": {"method": "r²SCAN+U+rVV10", "program": "dft", "energy_above_hull_meV_per_atom": 11, "magnetic_order": "ferromagnetic"}, "notes_on_the_results": {"notes": ["None of the figures below is given as a value, since it is an oxide or a halide that comes out as a metal, which is often false and then spoils the anisotropy.", "Spin–orbit coupling is added to the collinear state by second variation. In r²SCAN the spin moments within atomic spheres are Ag −0.15, Fe 3.87, Cl1 −0.09, Cl2 0.08 μB. This calculation leaves out the U, so its moments and gap differ from the ground state's. The net spin moment gives μ₀M = 0.12 T.", "The spins come out lying in the plane at right angles to c. Along c they cost 0.0114 meV per magnetic atom more, so K = −0.0047 MJ/m³, to within about 0.0007 from the k-points and their smearing.", "Orbital moments within atomic spheres, in second variation, with the spins along c and then along a, and positive where parallel to the atom's spin: Ag 0.026 and 0.027; Fe 0.026 and 0.026 μB.", "The remaining notes are on the crystal's structure and ground state.", "The Fe ions lie on a symmetry axis and, by a rough count from the net moment, may have their d level partly filled. Uniform strains that split it led to no clearly lower state, but no run started from a Jahn–Teller distortion that alternates from ion to ion. So r²SCAN+U+rVV10 could have missed a gap that needs such a distortion, or an order of the orbitals or charges.", "The crystal comes out as a metal with its U, which suits insulators: a U favours moments, and an order of charges or orbitals that would open a gap can be missed."]}, "run_times": {"this_property": ["r²SCAN single point with force-theorem magnetic anisotropy, 2 runs (15 atoms, 135 k-points, spin-polarised): 55 s and 6.4 min (1,080-point k-mesh for the non-self-consistent bands) on 16 vCPUs (Intel Xeon).", "pymatgen, Ewald sums of magnetic dipoles: 2 s on 4 vCPUs (Intel Xeon).", "Together these used 2.0 vCPU-hours."]}}